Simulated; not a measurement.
{"formula": "Ca2ZrO4", "space_group": "Pbam", "property": "vacancy", "of": {"defect": "O vacancy", "site": ["O", "4g", 0.2293, 0.0439, 0], "charge": 0}, "method": {"name": "r²SCAN supercell, relaxed in a fixed cell", "program": "dft", "known_error": "In 25 pure metals the vacancy's energy was 0.3 eV from the measured one on average and up to 1.1 eV off, and O's in twelve oxides 0.8 eV and up to 1.9; no alloy or metallic compound was checked, and of magnetic compounds only two oxides, whose O vacancies were 0.3 and 0.9 eV too high."}, "notes": ["It is in a supercell of 84 atoms that repeats every 11.4 Å.", "In the compound the chemical potential of O is at most its element's, and wherever it is lower, the vacancy costs less by as much.", "Only the neutral defect was calculated, though in a crystal with a gap a charged one may cost less.", "An element's sites are numbered in the order in which the structure lists them.", "The remaining notes are on the crystal's structure and ground state.", "The gap in r²SCAN is typically 20 to 30% too narrow, by our tests."], "caution": "The crystal's structure or ground state is in some doubt; see the notes after the results.", "structure": {"cell": {"a": 5.716, "b": 9.854, "c": 3.289}, "sites": [["Ca", "4g", 0.0667, 0.3197, 0], ["Zr", "2b", 0, 0, 0.5], ["O", "4g", 0.2293, 0.0439, 0], ["O", "4h", 0.1389, 0.8055, 0.5]], "relaxed_in": "r²SCAN", "starting_structure": "a calculated one from the Open Quantum Materials Database"}, "values": {"formation_energy_with_its_atom_put_in_its_element_eV": 7.01, "the_same_with_no_atom_moved_eV": 7.1, "element_as": "O₂ molecules", "change_of_net_moment_muB": 0.0}, "ground_state": {"method": "r²SCAN", "program": "dft", "energy_above_hull_meV_per_atom": 0, "magnetic_order": "none"}, "notes_on_the_results": {"notes": ["Of the sites that DFT relaxed, the cheapest is O1.", "Relaxing moves the nearest atoms: 2 Zr by 0.07 Å outwards; 2 Ca by 0.04 Å outwards on average.", "The crystal's gap in r²SCAN is 4.37 eV, and the vacancy leaves 2.0 electrons in it, about 3.1 eV above the valence band.", "A learned potential (PET-OMat) gave DFT its first guesses, and found no other low minimum by pushing the atoms around this vacancy. Also relaxed: O2, 0.33 eV higher (its largest move is Zr's 0.06 Å and its highest filled level lies about 3.5 eV above the valence band).", "The remaining notes are on the crystal's structure and ground state.", "Learned potentials relaxed some other structures of this formula and put them higher, and DFT didn't calculate them, so one may still be lower."]}, "run_times": {"this_property": ["The learned potential PET-OMat, relaxations of a supercell with a vacancy (83 atoms, 2 defect positions): 42 s on 16 vCPUs (AMD EPYC).", "r²SCAN relaxation in a fixed cell, 3 runs (4 k-points): from 20 s to 23 s (both of those: 83 atoms, 6 steps) on 16 vCPUs (AMD EPYC), summing to 64 s.", "r²SCAN single point, 5 runs (83 atoms): from 32 s (16 k-points) to 44 s (4 k-points, spin-polarised) on 16 vCPUs (AMD EPYC), summing to 3.2 min.", "r²SCAN single point, 4 runs: from 6 s (14 atoms, 24 k-points) to 48 s (83 atoms, 4 k-points) on 4 vCPUs (AMD EPYC), summing to 1.9 min.", "Together these used 87 vCPU-minutes.", "Its runs, timed or not, include those on the perfect crystal, but not any shared ones behind its element's energy."]}}